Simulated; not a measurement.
{"formula": "SnSiSe3", "space_group": "P-31m", "property": "Mössbauer parameters", "of": {"nucleus": "119Sn"}, "method": {"name": "r²SCAN+rVV10", "program": "dft", "known_error": "In our tests its isomer shifts missed 27 measured ones by 0.12 mm/s on average, and its splittings were typically a quarter off, and too large for tin(II)."}, "notes": ["The parameters are for atoms at rest. Velocities are for the γ ray of 23.87 keV. The splitting has the sign of eQVzz, for the excited level's tabulated quadrupole moment Q of −132 mb (Stone, IAEA, INDC(NDS)-0833, 2021).", "The isomer shift is against CaSnO₃ or SnO₂, from the density at the nucleus by a straight line that is fitted to the measured shifts of 27 sites. How well it ranks similar crystals hasn't been tested.", "Spin–orbit coupling is left out, which can move the gradients at and beside Sn. In our tests it moved some heavy elements' by next to nothing, and Bi's in Bi₂Se₃ by over half."], "values": {"sites": {"Sn": {"isomer_shift_mm_per_s": 2.96, "quadrupole_splitting_mm_per_s": -0.02, "Vzz_1e21_V_per_m2": 0.25, "asymmetry": 0, "Vzz_axis": "along c"}}}, "structure": {"cell": {"a": 6.608, "c": 6.759}, "sites": [["Sn", "2c", "1/3", "2/3", 0], ["Si", "2e", 0, 0, 0.1704], ["Se", "6k", 0.3285, 0, 0.2726]], "relaxed_in": "r²SCAN+rVV10", "starting_structure": "a calculated one from the Alexandria database"}, "ground_state": {"method": "r²SCAN+rVV10", "program": "dft", "energy_above_hull_meV_per_atom": 49, "magnetic_order": "none"}, "notes_on_the_results": {"notes": ["By Löwdin's projections, Sn's valence shell holds 1.68 s and 1.88 p electrons, of which the p orbital along the axis of Vzz holds 0.62 electrons, and the two across it 0.63 each on average. These counts move charge from anions to cations, so they compare only between sites with like neighbours, and to about 0.03 electron. In our tests an imbalance of under 0.2 electron followed the gradient poorly. In a few test crystals an s electron was worth about +3.6 mm/s of shift, and a p electron −0.4."]}, "run_times": {"this_property": ["r²SCAN+rVV10 single point with electric field gradients, 2 runs (10 atoms): 14 s (10×10×10 k-mesh) and 25 s (2,028 k-points) on 16 vCPUs (AMD EPYC).", "r²SCAN+rVV10 single point (10 atoms, 8×8×8 k-mesh): 13 s on 16 vCPUs (AMD EPYC).", "Together these used 14 vCPU-minutes."]}}